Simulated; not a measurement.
{"subject": "A step of wet etching: the Si–N bond of Si(NHSiH₃)₂F–NHSiH₃, attacked in water by two HF, with 3 further water molecules", "context": "The cluster is a free molecule that stands for one site of silicon nitride, with no lattice to hold it. The etchant is met in concentrated HF. Clusters and etchants are crossed systematically, so this needn't be a workable etch, and one step's rate isn't a film's etch rate.", "cluster_smiles": "F[Si:1](N[SiH3])(N[SiH3])[NH:2][SiH3]", "etchant_smiles": "[FH:3].F", "numbered_atoms": "1 is the centre, 2 leaves it, and 3 or an atom like it attacks. Protons on N, O, S and halogens are free to move, so the names are of the starting forms.", "total_charge": 0, "method": {"search": "A learned potential (OrbMol-v2), with a correction for the solvent that we fitted to DFT, searched at random for the complexes, intermediates and saddles, with protons passing directly or by way of the other molecules. It kept only paths on which the named etchant breaks the named bond, though a water may bind the centre too, and which leave the cluster's other bonds whole. So an attack by another of the molecules, on another bond or on a capping group may be faster. Most of that search ran on a quicker network that we taught to copy the potential, which then refined the lowest. All structures are closed shells, so no path by way of radicals, or of the solid's own electrons and holes, was searched.", "structures_and_vibrations": "B3LYP-D4 in PySCF, in a C-PCM continuum of water with SMD's radii (but at least 2 Å for metals), then converged the lowest candidates, followed each saddle downhill to both its ends by relaxations in short steps, and gave the vibrations, by differences of its forces. Its basis is def2-SVP on H to F, and def2-TZVP on heavier atoms without the main groups' f functions, with diffuse functions on N, chalcogens and halogens. Every structure, vibration and energy here is from DFT or beyond. ", "energies": "Final energies are single points by PySCF, in the def2-TZVPD basis with density fitting, in SMD's continuum of water at 25 °C, with SMD18's radii for Br and I and at least 2 Å for each metal. Elements past Kr have def2's scalar-relativistic core potentials, and there is no other relativity, no spin–orbit coupling and no counterpoise correction. The second continuum is C-PCM, with 1.2 times the van der Waals radii (1.32 Å for H, and at least 2.4 Å for metals) and no surface tensions. The values in a vacuum are on the same structures. There most ions with two or more negative charges don't bind their last electrons, which only the basis holds in. CCSD(T) is a composite estimate of its basis limit in a vacuum, with ωB97M-V's solvation energy added: Hartree–Fock in quadruple zeta, MP2's correlation extrapolated from triple and quadruple zeta (both by PySCF), and Psi4's DLPNO-CCSD(T) less its local MP2 in triple zeta, with its normal cut-offs, but for a tight one on pairs and looser ones on triples. The bases are jun-cc-pV(n+d)Z for H, B to F and Al to Cl, cc-pwCVnZ for the d block, and aug-cc-pwCVnZ less its highest diffuse shell for the heavier p block, with core potentials from Cu on. The d block's outer cores and the heavier p block's d shells are correlated, and other cores are frozen. On 14 small reactions of ours, the local approximation was 0.014 eV (0.6% of their mean size) from canonical CCSD(T) on average, and at most 0.04 eV (3%), and bound every complex a little too weakly.", "charges_and_bond_orders": "Charges, Wiberg's bond orders (both in intrinsic atomic orbitals) and frontier levels are ωB97M-V's in SMD. Atoms are numbered by their lines in that point's own structure, and angles are in degrees.", "free_energies": "A free energy adds to each method's energy the zero-point and thermal terms of a rigid rotor and harmonic oscillator, with Grimme's free-rotor entropy for soft modes, at 1 mol/L. Each state is the lowest arrangement that was found for it, with no symmetry number or entropy of conformers, so values are for one bond. Changes of conformer and of hydrogen bonds, the moves of protons away from an intermediate's centre or within the reactants' and products' complexes, and a metal's uptake of water are all taken to be fast.", "barriers_and_rates": "The barrier is the largest rise in free energy along the path, from the separate reactants, their complex, or any intermediate that is reached before that rise's top. B3LYP-D4, with estimated thermal terms, judges which minima off the path are so reached. But where such a minimum seemed deep enough to raise the barrier, and its way in lay within about 30 kJ/mol of that top, ωB97M-V at 25 °C settles it for all methods. Every method's barrier is along the path that is lowest by ωB97M-V, which needn't be its own lowest. Rates are Eyring's, with no tunnelling or recrossing. The continuum is that of pure water at 25 °C at every temperature, which is a rough stand-in for a hot or concentrated bath, and its own entropy is counted in the energy. Bringing molecules together costs a gas's entropy here, so a barrier from the separate reactants probably grows too fast with temperature, by roughly 15 kJ/mol in 100 K, and these rates give no reliable activation energy."}, "known_errors": "These calculations missed their check against measurements, in every method. On 31 measured rates of molecules in water, ωB97M-V's barriers are 13 kJ/mol (17%) off on average, which is over a hundredfold in rate. It orders 49 of 53 clearly different pairs of molecules' rates rightly, but its differences are about as far off as the measured ones are large. Against 19 etch rates of Si, Ge and their compounds, each taken as one site's barrier, it's 27 kJ/mol (30%) off, and orders only 16 of 21 clear pairs rightly, so it doesn't predict selectivities. Its 22 activation energies are 30 kJ/mol (51%) too low on average. No molecule tested an oxidation, fluoride's attack on Si, or any bond of Si or Ge but Si–O, and nothing tested HfO₂, ZrO₂, a low-k film or any III–V compound but AlN. For Si–N bonds, ωB97M-V's barriers are 38 kJ/mol (40%) too low on average against six etch rates of silicon nitride, and they wrongly make it faster than silica in dilute HF. In our own tests, three new searches in place of the one, with an earlier and less thorough way of following them up, moved 102 barriers by 4 kJ/mol (6%) on average, 13 of them by over 10, and by at most 26. Converging and vibrating the structures again in a triple-zeta basis on every atom moved 21 smaller cases' barriers by 1.2 kJ/mol (1.4%) on average, and by at most 4. The forces leave out the grid's response. Adding it, on a finer grid, moved 34 structures' free energies by 0.3 kJ/mol on average (0.4% of a typical barrier), and by at most 3.", "separate_reactants": {"about": "The zero of every level is the cluster alone at 1 mol/L, and the etchant together with its waters at 1 mol/L, each in the continuum. That leaves out the coming together of HF and HF from a dilute bath, whose free energy is +4 kJ/mol by ωB97M-V at 1 mol/L, from three waters round each.", "cluster": {"centre": "Si2", "centre's_charge": 1.86, "centre's_neighbours": [{"atoms": "Si2–N7", "group": "NH(Si), which leaves", "length_ang": 1.703, "bond_order": 0.79, "charge": -1.2, "hydrogen_bonds_accepted": 0}, {"atoms": "Si2–F1", "group": "F", "length_ang": 1.627, "bond_order": 0.61, "charge": -0.59, "hydrogen_bonds_accepted": 0, "angle_from_the_leaving_atom": 109}, {"atoms": "Si2–N3", "group": "NH(Si)", "length_ang": 1.703, "bond_order": 0.79, "charge": -1.2, "hydrogen_bonds_accepted": 0, "angle_from_the_leaving_atom": 111}, {"atoms": "Si2–N5", "group": "NH(Si)", "length_ang": 1.704, "bond_order": 0.79, "charge": -1.2, "hydrogen_bonds_accepted": 0, "angle_from_the_leaving_atom": 110}], "highest_filled_eV": -10.02, "lowest_empty_eV": 0.86}, "etchant_with_its_waters": {"molecules": "2 HF + 3 H₂O", "highest_filled_eV": -11.835}}, "mechanism": "associative: the centre takes a new group, and the bond breaks afterwards", "lowest_path_found": [{"point": "the reactants' complex", "molecules": "Si₄H₁₃N₃F⁺ + HF₂⁻ + 3 H₂O", "free_energy_at_25_C_kJ_per_mol": {"ωB97M-V": 39.3, "PBE0-D3(BJ)": 35.4, "r²SCAN-D4": 36.9, "LC-ωPBE-D3(BJ)": 37.3, "ωB97M-V in C-PCM": 44.5}, "energy_without_thermal_terms_by_ωB97M-V_kJ_per_mol": -22.2, "centre": "Si2", "centre's_charge": 1.87, "centre's_neighbours": [{"atoms": "Si2–N7", "group": "NH₂(Si), which leaves", "length_ang": 1.808, "bond_order": 0.59, "charge": -0.99, "hydrogen_bonds_accepted": 0}, {"atoms": "Si2–F1", "group": "F", "length_ang": 1.613, "bond_order": 0.63, "charge": -0.57, "hydrogen_bonds_accepted": 0, "angle_from_the_leaving_atom": 101}, {"atoms": "Si2–N3", "group": "NH(Si)", "length_ang": 1.687, "bond_order": 0.84, "charge": -1.19, "hydrogen_bonds_accepted": 0, "angle_from_the_leaving_atom": 111}, {"atoms": "Si2–N5", "group": "NH(Si)", "length_ang": 1.676, "bond_order": 0.88, "charge": -1.19, "hydrogen_bonds_accepted": 0, "angle_from_the_leaving_atom": 107}]}, {"point": "saddle 1", "what": "Between the two ends of its descents, Si2–F10 forms.", "unstable_mode_per_cm": "60i", "that_mode_mostly_changes": ["Si2–F10"], "free_energy_at_25_C_kJ_per_mol": {"ωB97M-V": 44.9, "PBE0-D3(BJ)": 52.1, "r²SCAN-D4": 41.9, "LC-ωPBE-D3(BJ)": 50.7, "ωB97M-V in C-PCM": 50.6}, "energy_without_thermal_terms_by_ωB97M-V_kJ_per_mol": -16.6, "centre": "Si2", "centre's_charge": 1.87, "centre's_neighbours": [{"atoms": "Si2–N7", "group": "NH(Si), which leaves", "length_ang": 1.683, "bond_order": 0.85, "charge": -1.19, "hydrogen_bonds_accepted": 0}, {"atoms": "Si2–F1", "group": "F", "length_ang": 1.629, "bond_order": 0.6, "charge": -0.58, "hydrogen_bonds_accepted": 0, "angle_from_the_leaving_atom": 104}, {"atoms": "Si2–N3", "group": "NH(Si)", "length_ang": 1.685, "bond_order": 0.85, "charge": -1.19, "hydrogen_bonds_accepted": 0, "angle_from_the_leaving_atom": 120}, {"atoms": "Si2–N5", "group": "NH₂(Si)", "length_ang": 1.816, "bond_order": 0.58, "charge": -0.98, "hydrogen_bonds_accepted": 0, "angle_from_the_leaving_atom": 113}, {"atoms": "Si2–F10", "group": "F", "length_ang": 2.741, "bond_order": 0.06, "charge": -0.61, "hydrogen_bonds_accepted": 2, "angle_from_the_leaving_atom": 74}]}, {"point": "intermediate 1", "what": "an adduct", "molecules": "Si₄H₁₃N₃F₂ + HF + 3 H₂O", "free_energy_at_25_C_kJ_per_mol": {"ωB97M-V": -11.1, "PBE0-D3(BJ)": -1.5, "r²SCAN-D4": -11.2, "LC-ωPBE-D3(BJ)": -4.0}, "energy_without_thermal_terms_by_ωB97M-V_kJ_per_mol": -84.6, "note": "It's the same molecule as intermediate 2, but for its conformer and any protons away from the centre, with a like group named as the one that leaves. So no saddle need be crossed between them.", "centre": "Si2", "centre's_charge": 1.84, "centre's_neighbours": [{"atoms": "Si2–N7", "group": "NH(Si), which leaves", "length_ang": 1.721, "bond_order": 0.79, "charge": -1.18, "hydrogen_bonds_accepted": 0}, {"atoms": "Si2–F1", "group": "F", "length_ang": 1.715, "bond_order": 0.48, "charge": -0.64, "hydrogen_bonds_accepted": 0, "angle_from_the_leaving_atom": 93}, {"atoms": "Si2–N3", "group": "NH₂(Si)", "length_ang": 1.868, "bond_order": 0.52, "charge": -0.96, "hydrogen_bonds_accepted": 0, "angle_from_the_leaving_atom": 115}, {"atoms": "Si2–N5", "group": "NH(Si)", "length_ang": 1.721, "bond_order": 0.79, "charge": -1.18, "hydrogen_bonds_accepted": 0, "angle_from_the_leaving_atom": 129}, {"atoms": "Si2–F9", "group": "F", "length_ang": 1.767, "bond_order": 0.42, "charge": -0.6, "hydrogen_bonds_accepted": 1, "angle_from_the_leaving_atom": 89}], "imaginary_modes_counted_as_real_per_cm": ["11i"]}, {"point": "intermediate 2", "what": "an adduct", "molecules": "Si₄H₁₃N₃F₂ + HF + 3 H₂O", "energy_without_thermal_terms_by_ωB97M-V_kJ_per_mol": -84.5, "note": "It's the same molecule as intermediate 1, but for its conformer and any protons away from the centre, with a like group named as the one that leaves. So no saddle need be crossed between them.", "centre": "Si2", "centre's_charge": 1.83, "centre's_neighbours": [{"atoms": "Si2–N7", "group": "NH₂(Si), which leaves", "length_ang": 1.879, "bond_order": 0.51, "charge": -0.94, "hydrogen_bonds_accepted": 0}, {"atoms": "Si2–F1", "group": "F", "length_ang": 1.724, "bond_order": 0.46, "charge": -0.63, "hydrogen_bonds_accepted": 0, "angle_from_the_leaving_atom": 87}, {"atoms": "Si2–N3", "group": "NH(Si)", "length_ang": 1.719, "bond_order": 0.79, "charge": -1.17, "hydrogen_bonds_accepted": 0, "angle_from_the_leaving_atom": 114}, {"atoms": "Si2–N5", "group": "NH(Si)", "length_ang": 1.732, "bond_order": 0.77, "charge": -1.16, "hydrogen_bonds_accepted": 1, "angle_from_the_leaving_atom": 116}, {"atoms": "Si2–F9", "group": "F", "length_ang": 1.733, "bond_order": 0.46, "charge": -0.62, "hydrogen_bonds_accepted": 1, "angle_from_the_leaving_atom": 87}]}, {"point": "saddle 2", "what": "Between the two ends of its descents, Si2–N7 breaks.", "unstable_mode_per_cm": "86i", "that_mode_mostly_changes": ["Si2–N7"], "free_energy_at_25_C_kJ_per_mol": {"ωB97M-V": 10.7, "PBE0-D3(BJ)": 22.9, "r²SCAN-D4": 12.0, "LC-ωPBE-D3(BJ)": 23.3, "ωB97M-V in C-PCM": 20.1}, "energy_without_thermal_terms_by_ωB97M-V_kJ_per_mol": -54.7, "centre": "Si2", "centre's_charge": 1.91, "centre's_neighbours": [{"atoms": "Si2–N7", "group": "NH₂(Si), which leaves", "length_ang": 2.617, "bond_order": 0.15, "charge": -0.98, "hydrogen_bonds_accepted": 0}, {"atoms": "Si2–F1", "group": "F", "length_ang": 1.646, "bond_order": 0.57, "charge": -0.6, "hydrogen_bonds_accepted": 0, "angle_from_the_leaving_atom": 171}, {"atoms": "Si2–N3", "group": "NH(Si)", "length_ang": 1.693, "bond_order": 0.81, "charge": -1.2, "hydrogen_bonds_accepted": 0, "angle_from_the_leaving_atom": 83}, {"atoms": "Si2–N5", "group": "NH(Si)", "length_ang": 1.714, "bond_order": 0.78, "charge": -1.18, "hydrogen_bonds_accepted": 1, "angle_from_the_leaving_atom": 83}, {"atoms": "Si2–F9", "group": "F", "length_ang": 1.619, "bond_order": 0.62, "charge": -0.58, "hydrogen_bonds_accepted": 0, "angle_from_the_leaving_atom": 75}]}, {"point": "the products' complex", "molecules": "Si₃H₈N₂F₃⁻ + SiH₆N⁺ + 3 H₂O", "free_energy_at_25_C_kJ_per_mol": {"ωB97M-V": -63.1, "PBE0-D3(BJ)": -50.0, "r²SCAN-D4": -64.7, "LC-ωPBE-D3(BJ)": -51.2, "ωB97M-V in C-PCM": -58.1}, "energy_without_thermal_terms_by_ωB97M-V_kJ_per_mol": -138.6, "centre": "Si2", "centre's_charge": 1.89, "centre's_neighbours": [{"atoms": "Si2–N7", "group": "NH₃(Si), which leaves", "length_ang": 3.635, "bond_order": 0, "charge": -0.79, "hydrogen_bonds_accepted": 0}, {"atoms": "Si2–F1", "group": "F", "length_ang": 1.65, "bond_order": 0.58, "charge": -0.6, "hydrogen_bonds_accepted": 0}, {"atoms": "Si2–N3", "group": "NH(Si)", "length_ang": 1.744, "bond_order": 0.72, "charge": -1.18, "hydrogen_bonds_accepted": 1}, {"atoms": "Si2–N5", "group": "NH(Si)", "length_ang": 1.721, "bond_order": 0.78, "charge": -1.19, "hydrogen_bonds_accepted": 0}, {"atoms": "Si2–F9", "group": "F", "length_ang": 1.76, "bond_order": 0.42, "charge": -0.6, "hydrogen_bonds_accepted": 1}, {"atoms": "Si2–F10", "group": "F", "length_ang": 1.731, "bond_order": 0.47, "charge": -0.62, "hydrogen_bonds_accepted": 1}]}], "barrier": {"at_25_C_kJ_per_mol": {"ωB97M-V": 44.9, "PBE0-D3(BJ)": 52.1, "r²SCAN-D4": 41.9, "LC-ωPBE-D3(BJ)": 50.7, "ωB97M-V in C-PCM": 50.6}, "range_over_the_methods_kJ_per_mol": 10.2, "that_range_as_percent_of_ωB97M-V's_barrier": 23, "by_ωB97M-V_it_runs": "from the separate reactants to saddle 1", "its_parts_by_ωB97M-V_kJ_per_mol": {"energy_in_a_vacuum": -17.6, "the_continuum": 1.0, "zero_point_energy": 8.1, "thermal_enthalpy": 2.0, "minus_T_times_entropy": 51.4}, "the_same_rise_by_the_structures'_B3LYP-D4_kJ_per_mol": 47.6}, "rates": [{"celsius": 25, "barrier_by_ωB97M-V_kJ_per_mol": 44.9, "log10_of_the_rate_per_second_with_1_mol_per_L_of_etchant_with_its_parts_together": {"ωB97M-V": 4.9, "PBE0-D3(BJ)": 3.7, "r²SCAN-D4": 5.4}}, {"celsius": 80, "barrier_by_ωB97M-V_kJ_per_mol": 54.9, "log10_of_the_rate_per_second_with_1_mol_per_L_of_etchant_with_its_parts_together": {"ωB97M-V": 4.8, "PBE0-D3(BJ)": 3.7, "r²SCAN-D4": 5.2}}], "another_path": {"mechanism": "associative: the centre takes a new group, and the bond breaks afterwards", "points": ["the reactants' complex", {"point": "saddle 3", "what": "Between the two ends of its descents, Si2–F10 forms.", "unstable_mode_per_cm": "42i", "that_mode_mostly_changes": ["Si2–F10"], "free_energy_at_25_C_kJ_per_mol": {"ωB97M-V": 47.5, "PBE0-D3(BJ)": 50.3, "r²SCAN-D4": 46.0, "LC-ωPBE-D3(BJ)": 49.7, "ωB97M-V in C-PCM": 53.0}, "energy_without_thermal_terms_by_ωB97M-V_kJ_per_mol": -13.4, "centre": "Si2", "centre's_charge": 1.87, "centre's_neighbours": [{"atoms": "Si2–N7", "group": "NH₂(Si), which leaves", "length_ang": 1.814, "bond_order": 0.57, "charge": -0.98, "hydrogen_bonds_accepted": 0}, {"atoms": "Si2–F1", "group": "F", "length_ang": 1.617, "bond_order": 0.62, "charge": -0.57, "hydrogen_bonds_accepted": 0, "angle_from_the_leaving_atom": 102}, {"atoms": "Si2–N3", "group": "NH(Si)", "length_ang": 1.687, "bond_order": 0.83, "charge": -1.19, "hydrogen_bonds_accepted": 0, "angle_from_the_leaving_atom": 109}, {"atoms": "Si2–N5", "group": "NH(Si)", "length_ang": 1.683, "bond_order": 0.85, "charge": -1.19, "hydrogen_bonds_accepted": 0, "angle_from_the_leaving_atom": 111}, {"atoms": "Si2–F10", "group": "F", "length_ang": 2.815, "bond_order": 0.05, "charge": -0.64, "hydrogen_bonds_accepted": 3, "angle_from_the_leaving_atom": 67}]}, "intermediate 2", "saddle 2", "the products' complex"], "barrier_at_25_C_kJ_per_mol": {"ωB97M-V": 69.4, "PBE0-D3(BJ)": 59.8, "r²SCAN-D4": 67.4, "LC-ωPBE-D3(BJ)": 69.1, "ωB97M-V in C-PCM": 67.0}}, "other_minima": [{"point": "intermediate 3", "what": "an adduct", "molecules": "Si₄H₁₄N₃F₂⁺ + F⁻ + 3 H₂O", "free_energy_at_25_C_kJ_per_mol": {"ωB97M-V": 2.3, "PBE0-D3(BJ)": 7.1, "r²SCAN-D4": -2.2, "LC-ωPBE-D3(BJ)": 3.8, "ωB97M-V in C-PCM": 9.1}, "energy_without_thermal_terms_by_ωB97M-V_kJ_per_mol": -78.7, "centre": "Si2", "centre's_charge": 1.86, "centre's_neighbours": [{"atoms": "Si2–N7", "group": "NH₂(Si), which leaves", "length_ang": 1.841, "bond_order": 0.57, "charge": -0.96, "hydrogen_bonds_accepted": 0}, {"atoms": "Si2–F1", "group": "F", "length_ang": 1.691, "bond_order": 0.51, "charge": -0.64, "hydrogen_bonds_accepted": 0, "angle_from_the_leaving_atom": 89}, {"atoms": "Si2–N3", "group": "NH(Si)", "length_ang": 1.706, "bond_order": 0.83, "charge": -1.17, "hydrogen_bonds_accepted": 0, "angle_from_the_leaving_atom": 120}, {"atoms": "Si2–N5", "group": "NH₂(Si)", "length_ang": 1.843, "bond_order": 0.58, "charge": -0.97, "hydrogen_bonds_accepted": 0, "angle_from_the_leaving_atom": 116}, {"atoms": "Si2–F9", "group": "F", "length_ang": 1.71, "bond_order": 0.47, "charge": -0.62, "hydrogen_bonds_accepted": 0, "angle_from_the_leaving_atom": 89}]}, {"point": "intermediate 4", "what": "an adduct", "molecules": "Si₄H₁₅N₃OF₂ + HF + 2 H₂O", "free_energy_at_25_C_kJ_per_mol": {"ωB97M-V": -21.9, "PBE0-D3(BJ)": -9.5, "r²SCAN-D4": -21.3, "LC-ωPBE-D3(BJ)": -19.3, "ωB97M-V in C-PCM": -14.0}, "energy_without_thermal_terms_by_ωB97M-V_kJ_per_mol": -109.2, "centre": "Si2", "centre's_charge": 1.83, "centre's_neighbours": [{"atoms": "Si2–N7", "group": "NH₂(Si), which leaves", "length_ang": 1.967, "bond_order": 0.45, "charge": -0.93, "hydrogen_bonds_accepted": 0}, {"atoms": "Si2–F1", "group": "F", "length_ang": 1.699, "bond_order": 0.49, "charge": -0.61, "hydrogen_bonds_accepted": 1, "angle_from_the_leaving_atom": 90}, {"atoms": "Si2–N3", "group": "NH₂(Si)", "length_ang": 1.99, "bond_order": 0.42, "charge": -0.92, "hydrogen_bonds_accepted": 0, "angle_from_the_leaving_atom": 174}, {"atoms": "Si2–N5", "group": "NH(Si)", "length_ang": 1.786, "bond_order": 0.64, "charge": -1.18, "hydrogen_bonds_accepted": 0, "angle_from_the_leaving_atom": 94}, {"atoms": "Si2–F9", "group": "F", "length_ang": 1.703, "bond_order": 0.49, "charge": -0.63, "hydrogen_bonds_accepted": 0, "angle_from_the_leaving_atom": 91}, {"atoms": "Si2–O12", "group": "OH", "length_ang": 1.786, "bond_order": 0.53, "charge": -0.81, "hydrogen_bonds_accepted": 1, "angle_from_the_leaving_atom": 88}]}], "ways_into_side_wells": [{"from": "intermediate 1", "to": "intermediate 3", "point": "saddle 4", "what": "Between the two ends of its descents, H29 moves from O11 to N7.", "unstable_mode_per_cm": "1004i", "that_mode_mostly_changes": ["N7–H29", "O11–H29"], "free_energy_at_25_C_kJ_per_mol": {"ωB97M-V": 21.3, "PBE0-D3(BJ)": 20.1, "r²SCAN-D4": 5.9, "LC-ωPBE-D3(BJ)": 21.5, "ωB97M-V in C-PCM": 30.7}, "energy_without_thermal_terms_by_ωB97M-V_kJ_per_mol": -58.5, "centre": "Si2", "centre's_charge": 1.85, "centre's_neighbours": [{"atoms": "Si2–N7", "group": "NH₂(Si), which leaves", "length_ang": 1.802, "bond_order": 0.64, "charge": -1.05, "hydrogen_bonds_accepted": 0}, {"atoms": "Si2–F1", "group": "F", "length_ang": 1.71, "bond_order": 0.49, "charge": -0.62, "hydrogen_bonds_accepted": 1, "angle_from_the_leaving_atom": 90}, {"atoms": "Si2–N3", "group": "NH(Si)", "length_ang": 1.708, "bond_order": 0.83, "charge": -1.17, "hydrogen_bonds_accepted": 0, "angle_from_the_leaving_atom": 125}, {"atoms": "Si2–N5", "group": "NH₂(Si)", "length_ang": 1.858, "bond_order": 0.55, "charge": -0.96, "hydrogen_bonds_accepted": 0, "angle_from_the_leaving_atom": 116}, {"atoms": "Si2–F9", "group": "F", "length_ang": 1.716, "bond_order": 0.47, "charge": -0.62, "hydrogen_bonds_accepted": 0, "angle_from_the_leaving_atom": 89}], "other_changing_bonds": [{"atoms": "N7–H29", "length_ang": 1.286, "bond_order": 0.43}, {"atoms": "O11–H29", "length_ang": 1.239, "bond_order": 0.4}]}, {"from": "intermediate 3", "to": "intermediate 4", "point": "saddle 5", "what": "Between the two ends of its descents, Si2–O12 forms and H29 moves from O12 to F10.", "unstable_mode_per_cm": "60i", "that_mode_mostly_changes": ["Si2–O12"], "free_energy_at_25_C_kJ_per_mol": {"ωB97M-V": 28.8, "PBE0-D3(BJ)": 43.5, "r²SCAN-D4": 26.3, "LC-ωPBE-D3(BJ)": 36.1, "ωB97M-V in C-PCM": 36.3}, "energy_without_thermal_terms_by_ωB97M-V_kJ_per_mol": -56.9, "centre": "Si2", "centre's_charge": 1.86, "centre's_neighbours": [{"atoms": "Si2–N7", "group": "NH₂(Si), which leaves", "length_ang": 1.887, "bond_order": 0.54, "charge": -0.93, "hydrogen_bonds_accepted": 0}, {"atoms": "Si2–F1", "group": "F", "length_ang": 1.678, "bond_order": 0.53, "charge": -0.62, "hydrogen_bonds_accepted": 0, "angle_from_the_leaving_atom": 86}, {"atoms": "Si2–N3", "group": "NH₂(Si)", "length_ang": 1.881, "bond_order": 0.55, "charge": -0.95, "hydrogen_bonds_accepted": 0, "angle_from_the_leaving_atom": 143}, {"atoms": "Si2–N5", "group": "NH(Si)", "length_ang": 1.709, "bond_order": 0.78, "charge": -1.2, "hydrogen_bonds_accepted": 0, "angle_from_the_leaving_atom": 108}, {"atoms": "Si2–F9", "group": "F", "length_ang": 1.68, "bond_order": 0.52, "charge": -0.59, "hydrogen_bonds_accepted": 0, "angle_from_the_leaving_atom": 88}, {"atoms": "Si2–O12", "group": "OH₂", "length_ang": 2.95, "bond_order": 0.06, "charge": -0.81, "hydrogen_bonds_accepted": 0, "angle_from_the_leaving_atom": 69}]}, {"from": "intermediate 2", "to": "intermediate 3", "point": "saddle 6", "what": "Between the two ends of its descents, H18 moves from F10 to N5.", "unstable_mode_per_cm": "354i", "that_mode_mostly_changes": ["F10–H18", "N5–H18"], "free_energy_at_25_C_kJ_per_mol": {"ωB97M-V": 9.9, "PBE0-D3(BJ)": 15.9, "r²SCAN-D4": 4.5, "LC-ωPBE-D3(BJ)": 13.2, "ωB97M-V in C-PCM": 17.4}, "energy_without_thermal_terms_by_ωB97M-V_kJ_per_mol": -62.1, "centre": "Si2", "centre's_charge": 1.85, "centre's_neighbours": [{"atoms": "Si2–N7", "group": "NH₂(Si), which leaves", "length_ang": 1.861, "bond_order": 0.54, "charge": -0.95, "hydrogen_bonds_accepted": 0}, {"atoms": "Si2–F1", "group": "F", "length_ang": 1.714, "bond_order": 0.47, "charge": -0.63, "hydrogen_bonds_accepted": 0, "angle_from_the_leaving_atom": 88}, {"atoms": "Si2–N3", "group": "NH(Si)", "length_ang": 1.709, "bond_order": 0.83, "charge": -1.17, "hydrogen_bonds_accepted": 0, "angle_from_the_leaving_atom": 119}, {"atoms": "Si2–N5", "group": "NH₂(Si)", "length_ang": 1.8, "bond_order": 0.64, "charge": -1.03, "hydrogen_bonds_accepted": 0, "angle_from_the_leaving_atom": 114}, {"atoms": "Si2–F9", "group": "F", "length_ang": 1.707, "bond_order": 0.49, "charge": -0.62, "hydrogen_bonds_accepted": 1, "angle_from_the_leaving_atom": 88}], "other_changing_bonds": [{"atoms": "N5–H18", "length_ang": 1.221, "bond_order": 0.49}, {"atoms": "F10–H18", "length_ang": 1.227, "bond_order": 0.33}]}], "net_reaction": {"about": "That bond's reaction with the neutral reagent, between separate molecules in the continuum with no explicit water, each at 1 mol/L but for water, which is pure. Against eight measured equilibria, ωB97M-V's net reactions are 28 kJ/mol (109%) too favourable for the four in which HF replaces a borate's OH, and 6 (47%) off on average for the rest. Against the NBS tables (Wagman et al., J. Phys. Chem. Ref. Data 11, Suppl. 2, 1982), ωB97M-V in SMD hydrates a lone HF 14 kJ/mol (43%) too weakly, and a water 4 kJ/mol (16%) too strongly, which by itself makes the side with HF too high.", "smiles": "F + F[Si](N[SiH3])(N[SiH3])N[SiH3] >> F[Si](F)(N[SiH3])N[SiH3] + N[SiH3]", "free_energy_at_25_C_kJ_per_mol": {"ωB97M-V": -67.5, "PBE0-D3(BJ)": -61.6, "r²SCAN-D4": -72.6, "LC-ωPBE-D3(BJ)": -59.2, "CCSD(T)": -67.9, "ωB97M-V in C-PCM": -68.1}, "energy_without_thermal_terms_by_ωB97M-V_kJ_per_mol": -60.4}, "other_saddles_or_held_points": {"about": "These are the structures' own B3LYP-D4 energies, with no thermal terms, above the reactants' complex. None is on the paths above.", "list": [{"between": ["the products' complex", "an adduct"], "is_a_saddle": true, "energy_kJ_per_mol": -39.4, "changing_bonds_ang": ["Si–N 3.02"]}, {"between": ["intermediate 3", "an adduct"], "is_a_saddle": true, "energy_kJ_per_mol": -18.1, "changing_bonds_ang": ["Si–F 2.67"]}, {"between": ["intermediate 3", "an adduct"], "is_a_saddle": true, "energy_kJ_per_mol": -11.4, "changing_bonds_ang": ["Si–O 2.92"]}, {"between": ["the products' complex", "an adduct"], "is_a_saddle": true, "energy_kJ_per_mol": -10.6, "changing_bonds_ang": ["Si–N 2.87", "F–H 1.05", "O–H 1.33"]}, {"between": ["intermediate 2", "an adduct"], "is_a_saddle": true, "energy_kJ_per_mol": 5.3, "changing_bonds_ang": ["N–H 1.62", "O–H 1.05", "O–H 1.12", "O–H 1.31"]}, {"between": ["the reactants' complex", "an adduct"], "is_a_saddle": true, "energy_kJ_per_mol": 26.7, "changing_bonds_ang": ["Si–F 2.48"]}]}, "starts_in_the_search": 8931, "doubts": ["Some of these results are doubtful; see the notes after them."], "series": ["SiF–NHSiH₃, with F or NHSiH₃ on the centre, in which what changes is the number of NHSiH₃ groups on the centre", "Si(NHSiH₃)₂F–NHSiH₃ with each etchant"], "structures_ang": {"the separate cluster": ["F 2.335 0.497 1.567", "Si 1.005 0.212 0.675", "N 0.763 -1.472 0.594", "Si -0.725 -2.318 0.884", "N 1.253 0.856 -0.883", "Si 0.947 0.055 -2.392", "N -0.323 0.971 1.425", "Si -1.495 1.994 0.653", "H 1.566 -2.056 0.354", "H -1.124 -2.294 2.315", "H -0.524 -3.727 0.468", "H -1.836 -1.725 0.099", "H 1.613 1.810 -0.951", "H 1.922 -1.033 -2.667", "H 1.054 1.072 -3.465", "H -0.410 -0.544 -2.410", "H -0.460 0.817 2.426", "H -0.924 3.302 0.241", "H -2.584 2.236 1.629", "H -2.053 1.347 -0.560"], "the reactants' complex": ["F 2.628 -0.417 0.966", "Si 1.370 0.325 0.280", "N 1.957 1.751 -0.404", "Si 1.104 3.074 -1.156", "N 0.034 0.486 1.278", "Si -0.555 1.823 2.223", "N 0.917 -0.869 -1.000", "Si 2.025 -1.094 -2.427", "F -1.963 -1.823 4.054", "F -1.588 -1.834 1.729", "O -3.233 -0.698 0.005", "O 0.195 -3.186 0.338", "O -1.521 -0.089 -2.006", "H 2.978 1.832 -0.418", "H 1.518 3.220 -2.572", "H -0.339 2.746 -1.086", "H 1.369 4.350 -0.450", "H -0.526 -0.376 1.406", "H -1.964 2.119 1.867", "H 0.292 3.002 1.933", "H -0.497 1.518 3.674", "H 0.720 -1.804 -0.534", "H 3.405 -1.136 -1.907", "H 1.800 0.063 -3.312", "H 1.628 -2.367 -3.058", "H -1.801 -1.830 3.059", "H -0.034 -0.575 -1.383", "H -2.672 -1.168 0.672", "H -3.924 -1.331 -0.242", "H -0.482 -2.768 0.928", "H 0.880 -3.527 0.933", "H -2.185 -0.292 -1.295", "H -1.535 0.877 -2.096"], "saddle 1": ["F -0.551 -1.223 2.421", "Si 0.189 -0.508 1.159", "N 1.308 0.576 1.803", "Si 2.904 1.035 1.280", "N -1.243 0.356 0.451", "Si -2.870 0.228 1.263", "N 0.703 -1.798 0.208", "Si 0.422 -3.503 0.419", "F 0.888 2.788 -1.690", "F 1.241 0.588 -1.122", "O -0.875 3.130 0.310", "O 0.469 -0.859 -3.208", "O -1.981 -0.699 -2.020", "H 0.992 1.048 2.654", "H 2.933 2.278 0.474", "H 3.698 1.289 2.510", "H 3.523 -0.073 0.522", "H -1.400 0.022 -0.539", "H -2.728 0.792 2.618", "H -3.784 1.033 0.429", "H -3.246 -1.196 1.272", "H 1.223 -1.537 -0.629", "H -1.029 -3.799 0.520", "H 0.990 -4.184 -0.767", "H 1.075 -4.019 1.648", "H -0.213 3.164 -0.418", "H 1.065 1.765 -1.426", "H -1.029 1.388 0.371", "H -0.398 3.436 1.097", "H 0.589 -0.365 -4.033", "H 0.847 -0.283 -2.500", "H -2.554 -0.095 -2.515", "H -1.155 -0.776 -2.562"], "intermediate 1": ["F -1.589 0.127 -2.386", "Si -0.617 0.681 -1.086", "N -0.620 -1.049 -0.383", "Si -1.614 -2.331 -1.181", "N 0.700 1.050 -2.131", "Si 2.252 1.694 -1.733", "N -1.864 1.709 -0.493", "Si -1.842 2.731 0.899", "F 0.379 1.139 0.299", "F 0.787 -1.302 3.621", "O 2.101 -2.124 -0.254", "O -1.609 -1.061 2.291", "O 2.044 -0.354 1.818", "H 0.363 -1.386 -0.336", "H -3.026 -1.913 -1.166", "H -1.433 -3.536 -0.338", "H -1.086 -2.581 -2.533", "H 0.528 0.893 -3.123", "H 2.980 1.893 -3.014", "H 3.065 0.784 -0.886", "H 2.183 3.005 -1.037", "H 2.203 -3.078 -0.110", "H -0.756 3.744 0.874", "H -1.715 1.977 2.176", "H -3.143 3.451 0.930", "H -0.920 -0.996 0.620", "H -2.718 1.733 -1.048", "H 2.190 -1.053 1.132", "H 2.718 -1.903 -0.971", "H -1.931 -0.168 2.492", "H -0.814 -1.167 2.856", "H 1.458 0.289 1.360", "H 1.346 -0.896 2.843"], "intermediate 2": ["F -0.569 2.205 0.013", "Si 0.145 0.745 -0.566", "N 1.029 1.622 -1.751", "Si 0.922 3.311 -2.118", "N -1.418 0.008 -0.675", "Si -2.931 0.870 -0.728", "N 1.009 0.620 1.098", "Si 2.757 1.138 1.108", "F 0.936 -0.734 -0.999", "F 0.985 -1.988 2.301", "O -1.774 -1.589 1.823", "O 0.963 -3.113 0.232", "O -1.598 -3.828 0.220", "H 1.638 1.073 -2.356", "H 1.350 4.176 -0.990", "H -0.444 3.734 -2.519", "H 1.836 3.559 -3.263", "H -1.430 -0.903 -1.137", "H -2.945 1.980 -1.713", "H -3.295 1.419 0.600", "H -3.967 -0.118 -1.127", "H 0.491 1.196 1.774", "H 3.456 0.328 0.097", "H 3.255 0.860 2.471", "H 2.777 2.579 0.806", "H 0.977 -2.337 -0.375", "H 1.004 -2.564 1.351", "H -0.871 -1.691 2.183", "H -1.654 -0.978 1.063", "H 0.960 -0.347 1.478", "H 0.034 -3.486 0.161", "H -1.817 -3.097 0.851", "H -1.810 -4.649 0.689"], "saddle 2": ["F 2.146 -1.175 1.852", "Si 1.129 -0.214 0.984", "N -0.164 -0.001 2.058", "Si -0.196 -0.170 3.782", "N 0.919 -1.151 -0.435", "Si 1.498 -2.792 -0.645", "N -0.166 1.583 -0.409", "Si -0.614 2.958 0.577", "F 2.171 1.015 0.825", "F -0.298 0.492 -3.805", "O -1.699 -0.996 -1.916", "O 1.879 0.177 -2.771", "O -2.782 -0.278 0.575", "H -1.087 0.069 1.610", "H 1.055 0.383 4.357", "H -0.321 -1.580 4.238", "H -1.363 0.585 4.300", "H 0.008 -1.017 -0.898", "H 2.977 -2.810 -0.591", "H 1.038 -3.236 -1.982", "H 0.974 -3.732 0.379", "H -0.958 1.151 -0.888", "H -0.936 4.163 -0.235", "H 0.509 3.301 1.477", "H -1.813 2.592 1.364", "H 0.538 1.788 -1.121", "H 0.621 0.394 -3.387", "H -1.976 -1.839 -2.304", "H -1.332 -0.473 -2.657", "H 1.679 -0.234 -1.890", "H 2.331 1.014 -2.578", "H -3.303 0.531 0.462", "H -2.464 -0.497 -0.327"], "the products' complex": ["F 1.244 0.786 0.840", "Si 0.525 1.329 -0.542", "N -0.468 0.151 -1.359", "Si -2.207 0.147 -1.394", "N 0.735 2.979 -0.986", "Si -0.225 4.337 -0.522", "N 0.533 -2.229 0.200", "Si 0.011 -3.893 -0.301", "F -0.870 1.787 0.428", "F 1.924 0.837 -1.434", "O -0.065 -1.748 2.882", "O 3.173 -1.426 -0.500", "O -1.564 0.534 2.743", "H -0.034 -0.255 -2.189", "H -2.806 1.463 -1.729", "H -2.780 -0.311 -0.105", "H -2.609 -0.822 -2.448", "H 1.521 3.179 -1.603", "H -0.226 4.587 0.944", "H 0.367 5.531 -1.183", "H -1.642 4.234 -0.956", "H 1.551 -2.055 0.024", "H 0.776 -4.836 0.536", "H -1.441 -3.965 -0.049", "H 0.338 -4.020 -1.734", "H 0.046 -1.468 -0.326", "H 0.731 -1.558 3.401", "H 0.352 -2.043 1.223", "H -0.581 -0.902 2.881", "H 2.841 -0.596 -0.903", "H 3.559 -1.927 -1.234", "H -1.403 1.159 3.466", "H -1.306 1.016 1.928"], "saddle 3": ["F 0.078 -2.242 -0.769", "Si -0.481 -0.749 -0.504", "N -1.683 -0.508 -1.663", "Si -2.370 -1.657 -2.782", "N -0.791 -0.675 1.149", "Si -0.394 -1.804 2.415", "N 0.957 0.267 -0.940", "Si 1.502 0.309 -2.681", "F -2.732 2.410 -1.422", "F -0.885 2.003 -0.068", "O 2.959 -0.379 0.833", "O 2.130 1.055 2.980", "O -0.112 2.499 2.408", "H -2.116 0.420 -1.695", "H -1.392 -2.049 -3.827", "H -3.534 -0.996 -3.416", "H -2.806 -2.888 -2.079", "H -1.265 0.175 1.458", "H -1.384 -2.906 2.515", "H 0.936 -2.402 2.152", "H -0.378 -1.057 3.694", "H 1.763 0.011 -0.293", "H 0.569 1.202 -3.391", "H 1.440 -1.077 -3.179", "H 2.880 0.834 -2.665", "H -1.922 2.281 -0.805", "H 0.027 3.452 2.516", "H 2.888 -1.319 1.057", "H 2.663 0.104 1.650", "H 1.905 0.512 3.751", "H 1.308 1.570 2.776", "H 0.657 1.221 -0.649", "H -0.418 2.382 1.474"], "intermediate 3": ["F 0.134 -2.048 -1.211", "Si 0.026 -0.369 -1.035", "N 0.564 -0.046 -2.622", "Si 0.793 1.495 -3.391", "N -1.743 -0.577 -0.561", "Si -2.881 0.827 -0.738", "N 1.237 -0.471 0.348", "Si 2.987 -0.487 -0.137", "F -0.148 1.299 -0.702", "F -1.851 -1.284 1.911", "O 1.016 1.593 2.264", "O -1.441 0.923 3.213", "O 0.427 -2.531 2.113", "H 0.773 -0.862 -3.195", "H -0.467 2.269 -3.509", "H 1.304 1.213 -4.757", "H 1.785 2.338 -2.680", "H -2.116 -1.401 -1.050", "H -2.648 1.752 0.382", "H -2.667 1.446 -2.058", "H -4.233 0.233 -0.655", "H 1.040 -1.326 0.927", "H 3.756 -0.646 1.113", "H 3.186 -1.626 -1.052", "H 3.261 0.807 -0.787", "H -1.780 -0.885 0.487", "H 1.115 0.332 1.017", "H -1.623 0.056 2.754", "H 1.669 1.431 2.961", "H -1.464 0.723 4.160", "H 0.139 1.375 2.676", "H -0.491 -2.143 2.095", "H 0.340 -3.411 1.719"], "intermediate 4": ["F -0.717 -0.646 0.807", "Si 0.103 0.721 0.220", "N 0.599 1.175 2.092", "Si 1.641 0.023 3.009", "N 1.625 -0.178 -0.036", "Si 3.143 0.471 -0.517", "N -0.573 0.339 -1.588", "Si 0.200 -0.986 -2.532", "F 0.844 2.150 -0.336", "F -3.644 0.961 0.717", "O -3.428 -0.635 -1.534", "O -1.387 1.661 0.507", "O -2.281 -2.743 -0.068", "H -0.273 1.349 2.605", "H 3.047 0.249 2.631", "H 1.453 0.342 4.444", "H 1.198 -1.357 2.744", "H 1.618 -1.172 0.181", "H 3.655 1.521 0.405", "H 4.131 -0.642 -0.525", "H 3.132 1.074 -1.876", "H -0.509 1.215 -2.121", "H -0.695 -1.234 -3.689", "H 0.270 -2.200 -1.701", "H 1.516 -0.543 -3.023", "H -1.343 2.581 0.210", "H 1.057 2.094 2.057", "H -3.662 -0.071 -0.769", "H -2.637 1.261 0.635", "H -3.109 -1.466 -1.117", "H -1.590 0.141 -1.538", "H -1.643 -2.091 0.285", "H -1.741 -3.365 -0.579"], "saddle 4": ["F 1.033 -0.401 1.011", "Si -0.275 -0.882 0.020", "N -0.236 -2.492 0.589", "Si -1.190 -3.840 0.057", "N 0.759 -0.435 -1.459", "Si 2.260 -1.418 -1.759", "N -1.272 0.449 0.714", "Si -3.058 0.350 0.656", "F -1.553 -1.239 -1.068", "F 1.471 2.104 -1.488", "O -0.625 2.699 -0.232", "O 0.659 3.643 1.930", "O 2.580 1.965 0.909", "H 0.445 -2.693 1.320", "H -2.642 -3.650 0.299", "H -1.003 -4.131 -1.387", "H -0.734 -5.019 0.836", "H 1.057 0.593 -1.432", "H 2.868 -0.861 -2.984", "H 3.141 -1.259 -0.590", "H 1.832 -2.815 -1.953", "H -0.956 0.631 1.674", "H -3.541 1.332 1.654", "H -3.528 -1.002 1.021", "H -3.517 0.738 -0.691", "H 2.273 2.079 -0.027", "H 0.163 -0.501 -2.295", "H 0.197 2.536 -0.811", "H -0.944 1.579 0.193", "H -0.260 3.170 0.570", "H 0.962 4.564 1.912", "H 1.445 3.102 1.660", "H 2.191 1.105 1.149"], "saddle 5": ["F -0.049 -1.458 0.309", "Si 0.823 -0.048 0.047", "N 0.305 0.458 1.783", "Si 0.899 2.022 2.474", "N 2.386 -0.736 0.117", "Si 2.813 -2.393 0.381", "N 0.209 -0.141 -1.735", "Si 0.549 1.220 -2.885", "F 1.269 1.547 -0.237", "F -2.327 0.481 2.014", "O -3.341 -1.477 0.659", "O -1.677 1.479 -0.293", "O -2.495 -1.039 -1.909", "H 0.609 -0.316 2.391", "H 0.188 3.121 1.798", "H 0.544 1.978 3.910", "H 2.362 2.090 2.308", "H 3.167 -0.093 -0.012", "H 2.331 -2.894 1.694", "H 2.258 -3.288 -0.667", "H 4.294 -2.481 0.350", "H -0.818 -0.366 -1.744", "H 2.012 1.385 -2.958", "H -0.149 2.435 -2.443", "H 0.019 0.760 -4.189", "H -1.418 2.405 -0.184", "H -0.760 0.432 1.887", "H -2.986 -0.731 1.223", "H -2.071 1.215 0.577", "H -4.303 -1.441 0.761", "H 0.630 -1.001 -2.116", "H -2.828 -1.212 -0.990", "H -2.442 -1.914 -2.322"], "saddle 6": ["F 0.863 -0.578 1.897", "Si -0.146 -0.515 0.512", "N -0.736 -2.087 0.827", "Si -0.348 -3.129 2.161", "N 1.297 -0.066 -0.467", "Si 2.844 -0.922 -0.169", "N -1.018 0.937 1.285", "Si -2.708 0.626 1.899", "F -1.162 -0.320 -0.845", "F 1.813 2.302 -0.129", "O -0.699 3.122 -0.486", "O -1.286 1.655 -2.810", "O 1.198 0.512 -3.410", "H -1.412 -2.455 0.160", "H 1.084 -3.513 2.195", "H -0.691 -2.522 3.471", "H -1.161 -4.360 1.987", "H 1.548 1.113 -0.279", "H 3.625 -0.794 -1.419", "H 3.551 -0.265 0.946", "H 2.587 -2.346 0.128", "H -0.449 1.284 2.069", "H -3.489 0.087 0.773", "H -3.222 1.932 2.355", "H -2.578 -0.333 3.011", "H 1.210 -0.128 -4.139", "H 1.089 -0.066 -1.479", "H 0.274 2.976 -0.397", "H -1.038 1.742 0.601", "H -0.918 2.735 -1.364", "H -0.405 1.377 -3.146", "H -1.501 0.937 -2.187", "H 1.984 1.064 -3.553"]}, "notes_on_the_results": {"doubts": ["Another path's highest level is nearly as low, and its barrier differs by over 10 kJ/mol. Which of the two is taken is uncertain.", "By ωB97M-V, the way into intermediate 4 is within 4 kJ/mol of the highest top still to be crossed, so it's uncertain whether that minimum is reached. With it the barrier is 67 kJ/mol."]}, "run_times": ["search by a learned potential (OrbMol-v2) plus a model of solvation (33 atoms): 957 s on 32 vCPUs (AMD EPYC).", "convergence of saddles, with the descents to their ends, by B3LYP-D4 in C-PCM water, in PySCF, 12 runs (33 atoms): 477 to 2,093 s each on 16 vCPUs (AMD EPYC, Intel Xeon).", "relaxation of the lowest candidates by B3LYP-D4 in C-PCM water, in PySCF, 9 runs (33 atoms): 359 to 871 s each on 16 vCPUs (AMD EPYC, Intel Xeon).", "vibrations by B3LYP-D4 in C-PCM water, in PySCF, 12 runs (33 atoms): 922 to 1,264 s each on 32 vCPUs (AMD EPYC, Intel Xeon).", "def2-TZVPD single points in PySCF, in four functionals in SMD water, and in ωB97M-V also in C-PCM and a vacuum, 18 runs (33 atoms): 709 to 1,364 s each on 8 vCPUs (AMD EPYC, Intel Xeon).", "search by a learned potential (OrbMol-v2) plus a model of solvation, 4 runs (13 to 20 atoms): 138 to 217 s each on 16 vCPUs (AMD EPYC, Intel Xeon).", "relaxation of the lowest candidates by B3LYP-D4 in C-PCM water, in PySCF (20 atoms): 279 s on 8 vCPUs (AMD EPYC).", "vibrations by B3LYP-D4 in C-PCM water, in PySCF, 2 runs (15 to 20 atoms): 170 to 279 s each on 16 vCPUs (AMD EPYC).", "relaxation of the lowest candidates by B3LYP-D4 in C-PCM water, in PySCF, 5 runs (2 to 15 atoms): 12 to 218 s each on 4 vCPUs (AMD EPYC).", "vibrations by B3LYP-D4 in C-PCM water, in PySCF, 4 runs (2 to 13 atoms): 7 to 180 s each on 4 vCPUs (AMD EPYC).", "def2-TZVPD single points in PySCF, in four functionals in SMD water, and in ωB97M-V also in C-PCM and a vacuum, 6 runs (2 to 20 atoms): 11 to 386 s each on 4 vCPUs (AMD EPYC).", "search by a learned potential (OrbMol-v2) plus a model of solvation, 2 runs (2 to 7 atoms): 11 to 22 s each on 4 vCPUs (AMD EPYC)."]}